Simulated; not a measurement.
{"formula": "Nb6C5", "space_group": "C2/m", "property": "electric field gradients and quadrupole couplings", "method": {"name": "r²SCAN", "program": "dft", "known_error": "In our tests on 74 crystals, 83 quadrupole couplings of various elements lay typically 10% from the measured ones, and within 25% four times in five, though small ones can be far off."}, "notes": ["The gradients are for atoms at rest. Vzz is the tensor's principal value of largest size. A coupling is the size of eQVzz/h, for the isotope's tabulated quadrupole moment Q (Stone, IAEA, INDC(NDS)-0833, 2021). A site's number counts its element's sites in the structure's order.", "At C1, C2 and C3, a coarser mesh of k-points may change the gradient by up to a quarter, or by 0.04 × 10²¹ V/m² where it is small."], "caution": "The crystal's structure or ground state is in some doubt; see the notes after the results.", "structure": {"cell": {"a": 5.489, "b": 9.495, "c": 5.479, "beta": 109.68}, "sites": [["Nb", "4i", 0.2358, 0, 0.7644], ["Nb", "8j", 0.2404, 0.1765, 0.2466], ["C", "2a", 0, 0, 0], ["C", "4g", 0, 0.3332, 0], ["C", "4h", 0, 0.1647, 0.5]], "relaxed_in": "r²SCAN", "starting_structure": "a measured one from the Crystallography Open Database"}, "values": {"sites": {"Nb1": {"Vzz_1e21_V_per_m2": 5.49, "asymmetry": 0.4, "Vzz_axis": "towards a neighbouring C", "isotope": "93Nb", "quadrupole_coupling_size_MHz": 42.5, "highest_NQR_line_MHz": 6.99}, "Nb2": {"Vzz_1e21_V_per_m2": 5.93, "asymmetry": 0.13, "Vzz_axis": "towards a neighbouring C", "isotope": "93Nb", "quadrupole_coupling_size_MHz": 45.9, "highest_NQR_line_MHz": 7.64}, "C1": {"Vzz_1e21_V_per_m2": -0.67, "asymmetry": 0.45}, "C2": {"Vzz_1e21_V_per_m2": 0.31, "asymmetry": 0.05}, "C3": {"Vzz_1e21_V_per_m2": -0.18, "asymmetry": 0.68}}}, "ground_state": {"method": "r²SCAN", "program": "dft", "energy_above_hull_meV_per_atom": 0, "magnetic_order": "none"}, "notes_on_the_results": {"notes": ["By Löwdin's projections, Nb1's d orbitals hold 4.00 electrons, and dxy + dx²−y² − (dxz + dyz)/2 − dz² is −0.08, with z along the axis of Vzz; Nb2's d orbitals hold 4.04 electrons, and dxy + dx²−y² − (dxz + dyz)/2 − dz² is −0.08, with z along the axis of Vzz. These counts move charge from anions to cations, so they compare only between sites with like neighbours, and to about 0.03 electron. A positive imbalance makes Vzz more positive, but uneven p orbitals, which aren't counted, often outweigh it.", "The remaining notes are on the crystal's structure and ground state.", "Learned potentials relaxed some other structures of this formula and put them higher, and DFT didn't calculate them, so one may still be lower."]}, "run_times": {"this_property": ["r²SCAN single point with electric field gradients, 2 runs (11 atoms): 7 s (9×9×9 k-mesh) and 10 s (1,584 k-points) on 16 vCPUs (AMD EPYC).", "r²SCAN single point (11 atoms, 9×9×9 k-mesh): 18 s on 16 vCPUs (AMD EPYC).", "Together these used 9.3 vCPU-minutes."]}}